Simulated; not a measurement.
{"formula": "MgCr2SnSe6", "space_group": "R3", "property": "effective masses", "method": {"name": "r²SCAN without spin–orbit coupling or phonons, as the bare bands' conductivity masses, averaged over each edge's carriers at 300 K", "program": "The DFT code and BoltzTraP2 26.3.1", "known_error": "We have no test on magnets, whose masses depend strongly on the functional."}, "notes": ["A carrier's mass is the harmonic mean over directions.", "The distance to the next band is the least at one k-point, among the states within 0.1 eV of the edge.", "A density-of-states mass is that of one band with both spins which would hold as many carriers.", "Spin–orbit coupling on its heavy atoms can change the masses markedly.", "The moments are held in their order, which a real crystal may have lost at 300 K. Another order, even of nearly the same energy, can halve or double a heavy mass.", "Coordinates of k are in the reciprocal axes of the conventional cell.", "The remaining notes are on the crystal's structure and ground state.", "With spin–orbit coupling a gap in r²SCAN is usually too narrow, so it needn't be nearer the real one than the gap without.", "r²SCAN can choose the wrong magnetic order, or give one to a crystal that really has none."], "caution": "The crystal's structure or ground state is in some doubt; see the notes after the results.", "structure": {"cell": {"a": 6.59, "c": 17.684}, "sites": [["Mg", "3a", 0, 0, 0], ["Cr", "3a", 0, 0, 0.2018], ["Cr", "3a", 0, 0, 0.7013], ["Sn", "3a", 0, 0, 0.5048], ["Se", "9b", 0.0403, 0.3481, 0.2746], ["Se", "9b", 0.0426, 0.6879, 0.7731]], "relaxed_in": "r²SCAN", "starting_structure": "a calculated one from the Alexandria database"}, "values": {"electron_mass_mₑ": 0.72, "electron_masses_by_direction_mₑ": {"in the ab plane": 0.69, "along c": 0.79}, "electron_density_of_states_mass_mₑ": 0.99, "effective_density_of_conduction_states_at_300_K_per_cm3": 2.5e+19, "conduction_bottom_at": "zone-boundary point k = (0, 0.5, 1)", "distance_to_the_next_conduction_band_of_its_spin_eV": 0.46, "distance_to_the_conduction_bottom_of_the_other_spin_eV": 0.44, "hole_mass_mₑ": 1.4, "hole_density_of_states_mass_mₑ": 2.9, "effective_density_of_valence_states_at_300_K_per_cm3": 1.2e+20, "valence_top_at": "near k = (0.04, 0.01, 0)", "distance_to_the_next_valence_band_of_its_spin_eV": 0.0, "distance_to_the_valence_top_of_the_other_spin_eV": 0.11}, "ground_state": {"method": "r²SCAN", "program": "dft", "energy_above_hull_meV_per_atom": 82, "magnetic_order": "ferromagnetic"}, "notes_on_the_results": {"notes": ["The remaining notes are on the crystal's structure and ground state.", "Without a U, the gap in r²SCAN of a compound with moments on an open d shell can be several times too narrow."]}, "run_times": {"this_property": ["r²SCAN single point with band energies, 7 runs (10 atoms, 256 k-points, spin-polarised): from 15 s (bands at 1 k-point) to 76 s (bands at 320 k-points) on 16 vCPUs (AMD EPYC), summing to 5.0 min.", "BoltzTraP2, band interpolation and Boltzmann transport (10 atoms, 9 bands, 578 irreducible k-points): 42 s on 4 vCPUs (AMD EPYC).", "Together these used 82 vCPU-minutes."]}}